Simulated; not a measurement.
{"formula": "Cs2NiAtO6", "space_group": "C2/m", "property": "band gap", "method": {"name": "HSE06, without phonons or spin–orbit coupling, but for the values that name the coupling", "program": "dft", "known_error": "In our tests on 44 magnetic insulators of 3d metals, HSE06 missed the measured gap, mostly an edge of absorption, by 0.7 eV on average, and was usually too wide."}, "notes": ["Whether the gap is direct is judged in the zone of the magnetic cell, which is twice as large as the crystal's primitive cell and folds its bands.", "Excitations within a partly filled d shell can absorb light far below this gap.", "That is with the moments along c, and is only an estimate, since a magnet's band edges may be other states in the two methods.", "The remaining notes are on the crystal's structure and ground state.", "Nearly all the compounds of At from which the hull is built are copies of like elements' compounds, so a missing competing phase is likelier than usual.", "Spin–orbit coupling, left out unless a result names it, is strong in At. In our r²SCAN tests it raised four astatides' formation energies by 0.2 eV per At atom, lowered KAtF₄'s by as much, and narrowed the astatides' gaps by up to 0.9 eV.", "r²SCAN+U can choose the wrong magnetic order, or give one to a crystal that really has none.", "With a U, an order of the d orbitals can distort a crystal far more than it really does."], "structure": {"cell": {"a": 11.314, "b": 6.443, "c": 5.332, "beta": 91.67}, "sites": [["Cs", "4i", 0.3285, 0, 0.8118], ["Ni", "2a", 0, 0, 0], ["At", "2c", 0, 0, 0.5], ["O", "4i", 0.143, 0, 0.2962], ["O", "8j", 0.0599, 0.1989, 0.7704]], "relaxed_in": "r²SCAN+U (U = 2.4 eV on Ni)", "starting_structure": "a guess, made by putting other elements into another crystal's structure, with its cell estimated from like compounds, by learned potentials and a fit to DFT's volumes"}, "values": {"band_gap_eV": 2.76, "gap_type": "indirect", "least_direct_gap_eV": 2.81, "band_gap_with_spin_orbit_eV": 2.77, "sizes_of_the_largest_moments_within_atomic_spheres_μB": {"Ni": 0.89, "O": 0.1}}, "ground_state": {"method": "r²SCAN+U", "program": "dft", "energy_above_hull_meV_per_atom": 142, "band_gap_eV": 1.38, "band_gap_with_spin_orbit_eV": 1.38, "magnetic_order": "antiferromagnetic"}, "notes_on_the_results": {"notes": ["The gap with spin–orbit coupling is HSE06's, plus the 0.01 eV that the coupling adds to the gap in r²SCAN+U on this structure.", "The remaining notes are on the crystal's structure and ground state.", "The crystal's relaxation began in space group P-3m1 with 10 atoms in the primitive cell, and didn't keep that symmetry."]}, "run_times": {"this_property": ["HSE06 single point with band energies (20 atoms, 24 k-points, bands at 4 k-points, spin-polarised): 73 s on 16 vCPUs (Intel Xeon)."]}}